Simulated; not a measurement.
{"formula": "Sc5Rh3", "space_group": "P6_3/mcm", "property": "optical response and colour of a metal", "method": {"name": "r²SCAN", "program": "dft", "known_error": "In our tests on 21 metals, its reflectance near 633 nm missed the measured one by 4 percentage points in the median, but by 19 to 28 in copper, TiN and AuAl₂, and in an earlier test by 38 in VN."}, "notes": ["The spectrum is that of independent particles, without local fields or spin–orbit coupling. The free electrons' damping isn't calculated, but taken as 0.1 eV. The transitions between bands are smeared by 0.1 eV, and their lifetimes, which would smooth peaks and dips, are left out.", "A reflectance is a flat surface's at normal incidence, and the colour is that of its mirror reflection in daylight. They and ε are means over polarisations. The film is free-standing and has that mean ε, and the sunlight is AM1.5G. The sphere is far smaller than the wavelength, and a value for a range is a mean over photon energy. The dip is the lowest clear local minimum from 390 to 750 nm, and its place is only rough.", "The lowest plasmon is taken as the first energy at which ε₁ rises through zero with an ε₂ under 2, or under 5 if that zero is sharp. The strongest peak of energy loss can lie far higher. Over 8 eV ε₁ often grazes zero, so the plasmon can be many eV wide, and another zero could have counted. Its energy hasn't been tested against measurement."], "values": {"unscreened_plasma_energy_of_free_electrons_eV": 2.31, "least_unscreened_plasma_energy_over_polarisations_eV": 2.15, "polarisation_of_plasmon_and_onset": "along c", "lowest_plasmon_eV": 10.23, "interband_onset_eV": null, "reflectance_percent": {"450 nm": 51, "550 nm": 47, "633 nm": 53, "650 nm": 54}, "permittivity_at_633_nm": {"ε1": -0.04, "ε2": 18}, "dip_in_reflectance": {"wavelength_nm": 510, "reflectance_percent": 47}, "interband_ε2": {"0.5 eV": 64, "0.75 eV": 59, "1 eV": 46, "1.25 eV": 33, "1.5 eV": 26, "2 eV": 17, "3 eV": 20, "5 eV": 6.8}, "plasmonic_quality_−ε1/ε2_at_633_nm": 0.0, "colour_CIELAB": {"L*": 75, "a*": 5, "b*": -2, "C*": 5}, "sunlight_absorbed_by_an_opaque_piece_percent": 43, "daylight_through_a_10_nm_film_percent": 27, "width_of_hyperbolic_range_eV": 0.0, "absorption_of_a_small_sphere_in_water_um2_per_um3": {"400 to 700 nm": 13, "700 to 1350 nm": 4.8}, "mean_interband_ε2_from_800_to_2500_nm": 44}, "structure": {"cell": {"a": 7.758, "c": 5.774}, "sites": [["Sc", "4d", "1/3", "2/3", 0], ["Sc", "6g", 0.242, 0, 0.25], ["Rh", "6g", 0.5934, 0, 0.25]], "relaxed_in": "r²SCAN", "starting_structure": "a calculated one from the Alexandria database"}, "ground_state": {"method": "r²SCAN", "program": "dft", "energy_above_hull_meV_per_atom": 42, "magnetic_order": "none"}, "notes_on_the_results": {"notes": ["The free electrons' plasma energy is 2.31 eV (2.1 across c and 2.6 along c). The plasmon is given for light polarised along c, where the crystal conducts best. That polarisation's ε₁ first rises through zero at 0.43 eV, but with an ε₂ of 45 that is too damped to count as a plasmon. The lowest zero that is sharp, or has little loss, is the plasmon at 10.23 eV.", "Up to 8 eV, the mean ε₂ of the transitions between bands has a local peak of 20 at 2.9 eV. For light polarised along c, the ε₂ of the transitions between bands is already over 1 at 0.3 eV, the lowest energy that is looked at, so no onset is given. A clear window, in which it stays under 1 just above the plasmon, is looked for only where the plasmon lies under 5 eV.", "At 633 nm, by axis, ε is 1.6 + 20i across c and −3.3 + 14i along c.", "The absorption of a small sphere of it in water has no strong, clear peak between 0.5 and 5 eV, but rises to 78 μm² per μm³ by 5 eV. The sphere's plasmon needs ε₁ near −3.5 and a small ε₂.", "From 1.27 eV to 2.12 eV, ε₁ is negative for one polarisation and positive for another, and that is the widest of several such stretches. But to count as hyperbolic it has to be larger in size than ε₂ in both, and no such range is 0.05 eV wide. Within that stretch it comes nearest at 1.52 eV, where ε is 5.6 + 25i across c and −10 + 29i along c."]}, "run_times": {"this_property": ["r²SCAN single point with independent-particle optics (16 atoms, 288 k-points, 276 bands, k·p interpolation between the k-points): 6.4 min on 4 vCPUs (Intel Xeon)."]}}